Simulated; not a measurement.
{"formula": "BiPt3O6", "space_group": "Cmmm", "property": "orbital make-up of the electronic states", "method": {"name": "r²SCAN, with Löwdin's projections of the states", "program": "our DFT code", "known_error": "In our tests on 61 crystals, our DFT code and VASP agreed within 0.05 eV on a centre and 1 point on a share nine times in ten, but another choice of orbitals often changes a share by 10 to 60% of itself, and typically moves a centre by 0.1 eV, or by 0.3 for an early metal's d and 0.7 for a metal's p."}, "notes": ["Our DFT code projects the states on free atoms' orbitals, made orthogonal by Löwdin's method, and our own script averages over energy, so counts and shares are approximate.", "A shell's centre is the mean energy of the middle 80% of its filled states, over all its element's atoms, and its marks are the means around their 10% and 90% points. Its count includes its share of the bonds, so a formally empty shell has one too.", "What a shell has below the lowest energy that is counted, as in the 2s bands of N, O and F, is left out, so its count can be short.", "Energies are from the Fermi level, and states are counted down to −12 eV, or −17 for Bi 6s. A shell may have gaps between its marks, so its centre is a mean and needn't be a level. Weight in a distant band can pull a mark far out, and the centre too.", "Densities of states are of both spins, and are converged to about 5%, except beside narrow peaks and in dips. Those at the Fermi level are averaged over about 0.1 eV, so beside a steep edge they take in its tail.", "The rest of the states lies in shells that aren't named, such as most elements' outer s, or in no orbital, as between the atoms. Most metals' empty p shells aren't projected on, so their neighbours' counts and shares take in part of that weight.", "These states are calculated without spin–orbit coupling, which would split Bi 6p and Pt 5d."], "values": {"filled_shells": {"Bi 6s": {"electrons_per_atom": 1.8, "centre_eV": -10.21, "lower_mark_eV": -11.8, "upper_mark_eV": -3.0}, "Bi 6p": {"electrons_per_atom": 1.3, "centre_eV": -5.55, "lower_mark_eV": -8.4, "upper_mark_eV": -1.7}, "Pt 5d": {"electrons_per_atom": 8.0, "centre_eV": -3.85, "lower_mark_eV": -7.8, "upper_mark_eV": -1.4}, "O 2p": {"electrons_per_atom": 4.9, "centre_eV": -5.63, "lower_mark_eV": -8.3, "upper_mark_eV": -2.3}}, "states_at_the_fermi_level_per_eV_per_atom": 0.25, "mean_states_per_eV_per_atom_in_ranges_from_the_fermi_level": {"−1.5 to 0 eV": 0.25, "−0.3 to 0 eV": 0.19, "0 to 0.3 eV": 0.32, "0 to 1.5 eV": 0.35}, "shares_at_the_fermi_level_percent": {"Pt 5d": 53, "O 2p": 31, "Bi 6p": 5, "Bi 6s": 1, "the rest": 10}, "states_at_the_fermi_level_per_eV_per_atom_of_its_element": {"Bi 6s": 0.025, "Bi 6p": 0.12, "Pt 5d": 0.44, "O 2p": 0.13}}, "structure": {"cell": {"a": 7.193, "b": 10.241, "c": 3.446}, "sites": [["Bi", "2a", 0, 0, 0], ["Pt", "2b", 0.5, 0, 0], ["Pt", "4f", 0.25, 0.25, 0.5], ["O", "4j", 0, 0.1622, 0.5], ["O", "8p", 0.2033, 0.3671, 0]], "relaxed_in": "r²SCAN", "starting_structure": "a calculated one from the Alexandria database"}, "ground_state": {"method": "r²SCAN", "program": "our DFT code", "energy_above_hull_meV_per_atom": 93, "magnetic_order": "none"}, "notes_on_the_results": {"notes": ["Within 1.5 eV of the Fermi level the density of states, per eV and atom and averaged over about 0.1 eV, is highest (0.52) at +1.10 eV. Within 1.5 eV of the Fermi level it is lowest (0.079) at −1.35 eV."]}, "run_times": {"this_property": ["Our DFT code, r²SCAN single point with density of states (10 atoms, 360 k-points, 2,299-point k-mesh for the density of states): 37 s on 16 vCPUs (Intel Xeon)."]}}